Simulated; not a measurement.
{"formula": "Zr3Rh4", "space_group": "R-3", "property": "Bader charges", "method": {"name": "r²SCAN, with Bader's analysis of the density", "program": "our DFT code", "known_error": "In our tests on over 100 crystals, our DFT code's and VASP's mean charges of an element differed by 0.01 e in the median, and by about 0.3 e at most, in perchlorates, where our DFT code's match a calculation with all the electrons."}, "notes": ["Sites are numbered by element in the order of the structure's list, and are given only where an element's atoms differ by 0.05 e or more.", "A Bader charge is not an oxidation state: in a salt it's usually smaller, and in an alloy it also counts how the atoms share the space.", "Our own script averages the atoms' charges, and gives any maximum of the density on a bond between two like atoms of a non-metal or metalloid to those atoms.", "Electrons between the atoms, as in an electride, count as an atom's unless the density has a maximum there."], "values": {"mean_charges_e": {"Zr": 1.66, "Rh": -1.24}, "charges_of_unlike_sites_e": {"Rh1": -1.17, "Rh2": -0.92, "Rh3": -1.31}, "mean_basin_volumes_Å3": {"Zr": 13.0, "Rh": 20.1}}, "structure": {"cell": {"a": 12.176, "c": 5.569}, "sites": [["Zr", "18f", 0.038, 0.2153, 0.2273], ["Rh", "3a", 0, 0, 0], ["Rh", "3b", 0, 0, 0.5], ["Rh", "18f", 0.0432, 0.2522, 0.716]], "relaxed_in": "r²SCAN", "starting_structure": "a calculated one from the Materials Cloud three-dimensional crystals database, as copied in the data set Massive Atomic Diversity"}, "ground_state": {"method": "r²SCAN", "program": "our DFT code", "energy_above_hull_meV_per_atom": 0, "magnetic_order": "none"}, "run_times": {"this_property": ["Our DFT code, r²SCAN single point with Bader charges (14 atoms, 490 k-points): 12 s on 16 vCPUs (AMD EPYC)."]}}